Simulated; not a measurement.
{"conductor": "Rh (fcc)", "boundary": "Σ3 (112)[1-10] symmetric tilt boundary", "disorientation_deg": 60.0, "guest": "Zn", "series": ["The resistance that guests add to the Σ3 (112)[1-10] symmetric tilt boundary of Rh (fcc)", "The resistance that Zn adds to conductors' grain boundaries"], "method": "Landauer transmission at zero bias between two semi-infinite perfect crystals, from plane-wave PAW DFT in our DFT code, in r²SCAN, PBEsol and LAK (the meta-GGA of Lebeda, Aschebrock and Kümmel), all on one structure. The junction's potential comes from a slab of 62 atoms, with about 15 Å or more of each crystal, k-points that span 38 Å or more, a Gaussian smearing of 0.1 eV and no search for lower electronic states. Each crystal's potential comes from a bulk run of its own. The plane waves fade out smoothly around 450 eV in r²SCAN, 360 eV in PBEsol and 570 eV in LAK. The conductance per area, G, is averaged over the electrons' energies at 300 K, with the atoms at rest, and is summed over 910 inequivalent k-points in r²SCAN, which the program refined. With G₁ and G₂ the perfect crystals' ballistic conductances, the specific resistance is 1/G − (1/G₁ + 1/G₂)/2, a formula that takes the arriving electrons' directions to be randomised. 1 fΩ m² is 10⁻¹⁵ Ω m². Those sizes and methods are of the cell with 5.65 guests per nm². The clean boundary has the same cutoffs, in its own repeat.", "structure_found_by": "The clean boundary is flat, ordered and at 0 K. 2,551 trials on interatomic potentials, ranked by the learned potential PET-MAD, proposed its forms. r²SCAN relaxed the best in a periodic bicrystal, whose boundaries are about 13 Å apart, and this is the lowest that ended soundly, or the simplest that ties with it. It was then set between two perfect crystals at r²SCAN's lattice, which were held at the offset of that bicrystal's grains, and r²SCAN relaxed the 19 Å between them again, in a slab with about 7 Å or more of each. At 1.41 guests per nm², a learned potential proposed the guest's sites, r²SCAN relaxed 6 of them, and the lowest sound one was taken. Each denser cell starts from that site in a smaller repeat, with no new search, so it needn't be the lowest form at its coverage, and whether it would form wasn't calculated. Every cell was relaxed as a bicrystal with guests at one of its two boundaries, whose grains could part and slide, and then between perfect crystals as the clean one was. The guests are an ordered array, and not a random one. The dilute guest had no moment over 0.1 μB, so no cell has spin.", "tests": "On 15 ordered grain boundaries in 11 conductors, 25 Å of each crystal in the slab changed the resistance by at most 0.5%. Relaxing a region about 10 Å thicker around each of those boundaries changed its resistance by at most 2%. As a second code, SIESTA with TBtrans repeated 200 of our smaller ordered boundaries in PBEsol, on the same structures and by the same formula. Of those, 95 had a guest, and 183 were drawn at random. It gave no result on 2 more. Our DFT code's whole resistance differed from SIESTA's by a median 1.3%, and by at most 20%. In seven null tests, in which the guest was the host's own atom in a shaken supercell, the resistance came within 1.5% of the clean boundary's, and our margin for a real change is twice that. Without the refined run, what the guests add in the main method moved by a median 0.2% of the clean boundary's resistance, and by at most 3%, in 51 cells of 19 cases. A null test at copper's coherent twin was then 3.6% off, so without that run the margin is 7% at a boundary that reflects under a tenth.", "lab_check": "We found no usable measurement of what a known amount of an impurity adds to a boundary's resistance. On elemental metals' clean boundaries this method missed its lab check, as in earlier studies, since real polycrystals resisted up to several times as much.", "the_dilute_site": {"about": "In r²SCAN, PBEsol and RPBE, on r²SCAN's structures, scaled to each method's lattice, at a fixed length and at 0 K. A negative energy favours the boundary over the guest's lowest site in the bulk. In 20 tests, twice the area moved such an energy by about 0.04 eV on average (3 to 6% of the mean size), and by 0.2 eV at most. The lab check above isn't of these energies.", "sort": "in place of Rh", "distance_from_the_boundary's_plane_A": 1.35, "segregation_energy_eV": {"r²SCAN": -0.11, "PBEsol": -0.14, "RPBE": -0.1}}, "by_coverage": [{"guests_per_nm2": 1.41, "guests'_spacing_along_their_rows_and_between_those_A": [8.5, 8.3], "doubts": ["Some of these results are doubtful; see the notes after them."], "results": {"r²SCAN": {"specific_resistance_fOhm_m2": 0.421, "conductance_per_fOhm_m2": 1.171, "perfect_crystal's_ballistic_conductance_per_fOhm_m2": 2.31, "percent_of_channels_reflected": 49.3, "program's_estimate_of_the_k_sum's_error_in_the_conductance_percent": 0.8}, "PBEsol": {"specific_resistance_fOhm_m2": 0.436, "conductance_per_fOhm_m2": 1.147, "perfect_crystal's_ballistic_conductance_per_fOhm_m2": 2.29, "percent_of_channels_reflected": 50.0, "program's_estimate_of_the_k_sum's_error_in_the_conductance_percent": 0.8}, "LAK": {"specific_resistance_fOhm_m2": 0.403, "conductance_per_fOhm_m2": 1.203, "perfect_crystal's_ballistic_conductance_per_fOhm_m2": 2.33, "percent_of_channels_reflected": 48.5, "program's_estimate_of_the_k_sum's_error_in_the_conductance_percent": 0.8}}, "clean_boundary's_specific_resistance_fOhm_m2": {"r²SCAN": 0.368, "PBEsol": 0.385, "LAK": 0.347}, "added_resistance_fOhm_m2": {"r²SCAN": 0.054, "PBEsol": 0.05, "LAK": 0.056}, "added_as_percent_of_the_clean": {"r²SCAN": 15, "PBEsol": 13, "LAK": 16}, "agreement": "All 3 methods with a value have it raise the resistance, by 13% to 16%.", "in_r²SCAN": {"guest's_neighbours_within_1.25_times_its_shortest_bonds_A": {"Rh": [2.58, 2.58, 2.62, 2.62, 2.64, 2.64, 2.65, 2.68, 2.68, 2.71, 2.71]}, "widening_over_the_clean_boundary_A": -0.01, "grains'_slide_from_the_start_A": 0.0, "largest_change_in_a_distance_under_3.5_A_from_the_start_A": 0.01, "guest's_Bader_charge_e": 0.47}, "notes_on_the_results": {"doubts": ["In r²SCAN and PBEsol and LAK this cell or the clean one lacks the second, refined self-consistent run, so their difference is less sure."]}}, {"guests_per_nm2": 2.83, "guests'_spacing_along_their_rows_and_between_those_A": [5.4, 6.6], "doubts": ["Some of these results are doubtful; see the notes after them."], "results": {"r²SCAN": {"specific_resistance_fOhm_m2": 0.482, "conductance_per_fOhm_m2": 1.093, "perfect_crystal's_ballistic_conductance_per_fOhm_m2": 2.31, "percent_of_channels_reflected": 52.6, "program's_estimate_of_the_k_sum's_error_in_the_conductance_percent": 0.7}, "PBEsol": {"specific_resistance_fOhm_m2": 0.494, "conductance_per_fOhm_m2": 1.077, "perfect_crystal's_ballistic_conductance_per_fOhm_m2": 2.3, "percent_of_channels_reflected": 53.2, "program's_estimate_of_the_k_sum's_error_in_the_conductance_percent": 0.8}, "LAK": {"specific_resistance_fOhm_m2": 0.463, "conductance_per_fOhm_m2": 1.121, "perfect_crystal's_ballistic_conductance_per_fOhm_m2": 2.33, "percent_of_channels_reflected": 51.9, "program's_estimate_of_the_k_sum's_error_in_the_conductance_percent": 0.8}}, "clean_boundary's_specific_resistance_fOhm_m2": {"r²SCAN": 0.368, "PBEsol": 0.385, "LAK": 0.347}, "added_resistance_fOhm_m2": {"r²SCAN": 0.114, "PBEsol": 0.109, "LAK": 0.115}, "added_as_percent_of_the_clean": {"r²SCAN": 31, "PBEsol": 28, "LAK": 33}, "agreement": "All 3 methods with a value have it raise the resistance, by 28% to 33%.", "in_r²SCAN": {"guest's_neighbours_within_1.25_times_its_shortest_bonds_A": {"Rh": [2.59, 2.59, 2.62, 2.62, 2.65, 2.65, 2.66, 2.69, 2.69, 2.69, 2.69]}, "widening_over_the_clean_boundary_A": -0.02, "grains'_slide_from_the_start_A": 0.03, "largest_change_in_a_distance_under_3.5_A_from_the_start_A": 0.08, "guest's_Bader_charge_e": 0.49}, "notes_on_the_results": {"doubts": ["In r²SCAN and PBEsol and LAK this cell or the clean one lacks the second, refined self-consistent run, so their difference is less sure."]}}, {"guests_per_nm2": 5.65, "guests'_spacing_along_their_rows_and_between_those_A": [2.7, 6.6], "doubts": ["Some of these results are doubtful; see the notes after them."], "results": {"r²SCAN": {"specific_resistance_fOhm_m2": 0.539, "conductance_per_fOhm_m2": 1.029, "perfect_crystal's_ballistic_conductance_per_fOhm_m2": 2.31, "percent_of_channels_reflected": 55.5, "program's_estimate_of_the_k_sum's_error_in_the_conductance_percent": 0.8}, "PBEsol": {"specific_resistance_fOhm_m2": 0.543, "conductance_per_fOhm_m2": 1.022, "perfect_crystal's_ballistic_conductance_per_fOhm_m2": 2.3, "percent_of_channels_reflected": 55.5, "program's_estimate_of_the_k_sum's_error_in_the_conductance_percent": 0.8}, "LAK": {"specific_resistance_fOhm_m2": 0.532, "conductance_per_fOhm_m2": 1.041, "perfect_crystal's_ballistic_conductance_per_fOhm_m2": 2.33, "percent_of_channels_reflected": 55.4, "program's_estimate_of_the_k_sum's_error_in_the_conductance_percent": 0.8}}, "clean_boundary's_specific_resistance_fOhm_m2": {"r²SCAN": 0.368, "PBEsol": 0.385, "LAK": 0.347}, "added_resistance_fOhm_m2": {"r²SCAN": 0.172, "PBEsol": 0.158, "LAK": 0.185}, "added_as_percent_of_the_clean": {"r²SCAN": 47, "PBEsol": 41, "LAK": 53}, "agreement": "All 3 methods with a value have it raise the resistance, by 41% to 53%.", "in_r²SCAN": {"guest's_neighbours_within_1.25_times_its_shortest_bonds_A": {"Rh": [2.56, 2.56, 2.6, 2.6, 2.61, 2.61, 2.64, 2.66, 2.66], "Zn": [2.69, 2.69]}, "widening_over_the_clean_boundary_A": -0.06, "grains'_slide_from_the_start_A": 0.03, "largest_change_in_a_distance_under_3.5_A_from_the_start_A": 0.08, "guest's_Bader_charge_e": 0.42}, "notes_on_the_results": {"doubts": ["In r²SCAN and PBEsol and LAK this cell or the clean one lacks the second, refined self-consistent run, so their difference is less sure."]}}], "the_boundary": {"about": "In r²SCAN, for the clean boundary in the periodic bicrystal. A bond joins atoms within 3.24 Å. An atom is disturbed if its neighbours lie, as a root mean square, over a tenth of the shortest bond from their places in either grain.", "lattice_constants_A": [3.801, 3.801, 3.801], "energy_J_m2": 0.969, "excess_volume_A3_per_A2": 0.21, "repeat's_area_A2": 17.7, "the_boundary's_plane_is": "a glide plane", "disturbed_atoms_per_nm2": 33.9, "net_bonds_missing_per_nm2": 22.6, "shortest_distances_A": {"bicrystal": {"Rh–Rh": 2.59}, "bulk": {"Rh–Rh": 2.69}}}, "structure_at_5.65_guests_per_nm2": {"guest's_place_among_the_atoms_between_counted_from_0": 10, "repeat_in_the_plane_A": [[2.6874, 0.0, 0.0], [0.0, 6.5829, 0.0]], "lower_crystal": {"fills_the_heights_below_A": 3.204, "vectors_A": [[-2.6874, 0.0, 0.0], [0.0, -6.5829, 0.0], [1.3437, -2.1943, 0.7758]], "atoms_A": [["Rh", 0.67, 3.837, 6.695]]}, "atoms_between_A": [["Rh", 0.67, 6.027, 3.604], ["Rh", 2.014, 3.832, 4.367], ["Rh", 0.67, 1.633, 5.137], ["Rh", 2.014, 6.032, 5.942], ["Rh", 0.67, 3.843, 6.674], ["Rh", 2.014, 1.649, 7.459], ["Rh", 0.67, 6.023, 8.292], ["Rh", 2.014, 3.84, 8.977], ["Rh", 0.67, 1.633, 9.787], ["Rh", 2.014, 6.087, 10.651], ["Zn", 0.67, 3.86, 11.21], ["Rh", 2.014, 1.796, 12.056], ["Rh", 2.014, 4.962, 13.09], ["Rh", 0.67, 0.508, 13.868], ["Rh", 2.013, 2.713, 14.571], ["Rh", 0.67, 4.89, 15.362], ["Rh", 2.013, 0.515, 16.173], ["Rh", 0.67, 2.706, 16.909], ["Rh", 2.013, 4.898, 17.698], ["Rh", 0.67, 0.505, 18.481], ["Rh", 2.013, 2.704, 19.234], ["Rh", 0.67, 4.896, 20.028], ["Rh", 2.013, 0.508, 20.807], ["Rh", 0.67, 2.703, 21.566]], "upper_crystal": {"fills_the_heights_above_A": 21.966, "vectors_A": [[2.6874, 0.0, 0.0], [0.0, 6.5829, 0.0], [-1.3437, 2.1943, 0.7758]], "atoms_A": [["Rh", 0.669, 0.511, 18.475]]}}, "run_times": ["r²SCAN relaxation between two leads, in our DFT code, 2 runs (42 atoms): 49 to 302 s each on 16 vCPUs (AMD EPYC, Intel Xeon).", "r²SCAN relaxation of a bicrystal and its third vector, in our DFT code, 2 runs (128 atoms): 56 to 159 s each on 32 vCPUs (Intel Xeon).", "r²SCAN relaxation between two leads, in our DFT code, 2 runs (84 to 168 atoms): 98 to 426 s each on 32 vCPUs (AMD EPYC, Intel Xeon).", "r²SCAN transmission in our DFT code, 2 runs (124 to 248 atoms): 914 to 10,657 s each on 32 vCPUs (AMD EPYC, Intel Xeon).", "PBEsol transmission in our DFT code, 2 runs (124 to 248 atoms): 1,484 to 5,122 s each on 32 vCPUs (AMD EPYC, Intel Xeon).", "LAK transmission in our DFT code, in which at least one calculation stopped for want of memory (248 atoms): 1,558 s on 32 vCPUs (Intel Xeon).", "LAK transmission in our DFT code (248 atoms): 400 s on one H100.", "r²SCAN transmission in our DFT code, 2 runs (62 atoms): 545 to 1,173 s each on 16 vCPUs (Intel Xeon, Intel Xeon 6975P-C).", "PBEsol transmission in our DFT code, 2 runs (62 atoms): 543 to 626 s each on 16 vCPUs (AMD EPYC, Intel Xeon 6975P-C).", "LAK transmission in our DFT code, 2 runs (62 atoms): 691 to 2,626 s each on 16 vCPUs (Intel Xeon, Intel Xeon 6975P-C).", "r²SCAN relaxation of a bicrystal and its third vector, in our DFT code, 4 runs (32 to 64 atoms): 22 to 65 s each on 16 vCPUs (AMD EPYC, Intel Xeon 6975P-C).", "LAK transmission in our DFT code (124 atoms): 1,182 s on 32 vCPUs (AMD EPYC)."]}